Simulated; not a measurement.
{"formula": "Mg2GaSbN4", "space_group": "Pmn2_1", "property": "point defect", "of": {"defect": "Li on Mg's site"}, "method": {"name": "r²SCAN supercell at one k-point, searched from several starting structures in PBEsol, corrected for its size, and set against HSE06's band edges", "program": "VASP 6.6.1, with our DFT code for the band edges and the permittivity, and pydefect 0.10.1 for the correction", "known_error": "Twenty-four acceptors' levels were 0.26 eV from measured ones on average, and mostly too deep, and localised holes were up to 0.8 eV too deep; formation energies were 0.5 eV off for Schottky and Frenkel pairs, nearly all in halides, and a like calculation of neutral oxygen vacancies was 0.8 eV off."}, "notes": ["Charges from +3 to −1 were calculated, in a supercell of 64 atoms whose images lie 10.3 Å apart. There, at one mean-value k-point, away from Γ, VASP relaxed 16 defect structures with PBEsol, and then, with r²SCAN, the best at each charge that the defect held. A relaxation stops, often at its first step in the second functional, once it is predicted to gain under 4 meV more in the first or 8 meV in the second, and that gain is counted. One that runs out of steps may have up to 50 meV left. The size correction (after Kumagai and Oba) uses a static permittivity of 7.9 to 9.8 by axis.", "The remaining notes are on the crystal's structure and ground state.", "The gap in r²SCAN is typically 20 to 30% too narrow, by our tests."], "caution": "Some of these results are doubtful; see the notes after them.", "structure": {"cell": {"a": 6.55, "b": 5.872, "c": 5.34}, "sites": [["Mg", "4b", 0.2497, 0.1658, 0], ["Ga", "2a", 0, 0.3377, 0.4949], ["Sb", "2a", 0, 0.6579, 0.9945], ["N", "2a", 0, 0.3436, 0.1298], ["N", "2a", 0, 0.6499, 0.6212], ["N", "4b", 0.2482, 0.1757, 0.6063]], "relaxed_in": "r²SCAN", "starting_structure": "a calculated one from the Alexandria database"}, "values": {"host_band_gap_eV": 2.64, "stable_charges": [0, -1], "further_charges_may_be_stable": true, "transition_levels": [{"charges": "0/-1", "above_valence_band_eV": 0.99, "below_conduction_band_eV": 1.65, "kind": "hole localised at the defect"}], "formation_energy_with_fermi_level_at_valence_band_top_eV": {"+1": 2.56, "0": 2.32, "-1": 3.31}, "formation_energy_with_fermi_level_in_mid_gap_eV": 1.99, "growth_for_these_energies": {"chemical_potentials_from_elements_at_0_K_eV": {"Li": -1.0, "Mg": -1.49}, "in_equilibrium_with": ["elemental Sb", "solid Mg₂SbN₃ from the Materials Project", "solid Li₂Sb from the Materials Project", "solid Mg₃N₂ from the Materials Project"]}, "unpaired_electrons": {"0": 1, "-1": 0}, "capture_of_a_carrier": {"charge_before": 0, "captures": "electron", "zero_phonon_line_eV": 1.65, "relaxation_energy_eV": 0.51, "mean_phonon_energy_meV": 57, "huang_rhys_factor": 8.9, "classical_barrier_to_nonradiative_capture_eV": 0.64, "emission_peak_if_radiative_eV": 1.14, "emission_width_at_300_K_eV": 0.45}}, "ground_state": {"method": "r²SCAN", "program": "our DFT code", "energy_above_hull_meV_per_atom": 0, "magnetic_order": "none"}, "notes_on_the_results": {"notes": ["Aligned by the mean electrostatic potential, HSE06's valence-band top lies 0.58 eV below r²SCAN's, and its conduction-band bottom 0.20 eV above r²SCAN's, whose gap is 1.86 eV with the supercell's settings. These values leave out spin–orbit coupling, which hardly changes the ground state's gap. Unless it is said below, a deep level stays put while those edges move, so its depth changes by that edge's shift.", "At the level (0/−1) the hole is localised on a single N (one with 1 Ga, 1 Li, 1 Mg and 1 Sb neighbours). Its energy is taken from the orbital that it empties, in the distorted cell with that orbital filled, since r²SCAN would spread it out, and moves with the valence-band top from r²SCAN to HSE06. It isn't known whether the defect can turn positive, since no starting structure put a second hole into the first one's distortion.", "At a charge of −1, it has 4 N at 2.05 to 2.12 Å, where Mg had 4 N at 2.06 to 2.10 Å. At a charge of 0 the defect has the localised hole. 53% of its orbital is on one N, with 22% in all on two more N nearby. The first N's bond to Ga, of 1.93 Å, lengthens by 0.04 Å, its bond to Sb, of 1.97 Å, lengthens by 0.05 Å, its bond to Mg, of 2.04 Å, lengthens by 0.05 Å, and its bond to Li, of 2.05 Å, lengthens by 0.24 Å.", "At a charge of +1 it or the atoms near it can rearrange, but the best such structure that was found misses being stable by 0.24 eV where it comes nearest: it has 4 N at 1.97 to 2.00 Å, where Mg had 4 N at 2.06 to 2.10 Å, and lies 0.4 Å off the site, and 2 N atoms have moved 0.9 Å off their sites, and two N have formed a bond of 1.53 Å.", "By these energies the crystal can't form from N₂ at 1000 K and 1 bar (−1.03 eV for N), so the growth that needs the least of that gas is taken, whether or not it is the best.", "At a charge of 0 the defect can capture an electron from the conduction-band bottom, which frees 1.65 eV. The atoms then move, by 1.5 amu^½ Å in mass-weighted distance, and give 0.51 eV to phonons, so the emission peaks at 1.14 eV. Of that relaxation, 0.15 eV is the correction for the cell's size, mostly for the ions' polarisation beyond it. The motion and its forces are only those within the cell. By the forces that set off that motion, the phonons' mean energy is 57 meV, and so the Huang–Rhys factor is 8.9. That makes the band 0.40 eV wide at half its height in the cold, and 0.45 eV at 300 K. The two states' parabolas cross 0.64 eV up, which is the classical barrier to capture without light. Any error in HSE06's gap passes into these energies. Stiff modes rule the phonons' mean energy, so the Huang–Rhys factor is a lower bound. In our tests in GaN, this method's emission peaks were 0.15 to 0.9 eV too low.", "At a charge of +2, r²SCAN's own state would be stable. It is left out, since this method can't put a further hole's energy on the same footing as the trapped first one's, so the defect may well turn positive.", "These further numbers aren't settled. A state at a charge of +2 isn't counted, since this method can't put a further, loosely held hole on the same footing as the trapped first one. If it is counted, then by r²SCAN's own states, at +3, +2, +1, 0 and −1, without the trapped one, (+2/0) lies 0.42 eV above the valence-band top. A carrier in a wide orbital is counted from its band edge there, and moves with it from r²SCAN to HSE06. The energy of so spread a hole depends on the cell. At its one k-point, the perfect crystal's highest filled level lies 0.03 eV below the valence-band top.", "By this method a hole also traps itself in the perfect crystal, by perhaps 0.15 eV, so no more than the rest of its depth binds it to the defect.", "Only the nearest neighbours are listed, so longer bonds may be left out. HSE06 often makes so wide a gap too narrow, by a few tenths of an eV or, in the widest, by over 2 eV, so levels may lie further from one edge or both than is given, and one just inside the true gap may be missed. The edges' error also passes into the formation energies of charged states, and of those with a shallow or localised carrier."]}, "run_times": {"this_property": ["Our DFT code, r²SCAN single point (16 atoms, 48 k-points): 5 s on 4 vCPUs (AMD EPYC 9R45).", "Our DFT code, HSE06 single point with band energies (16 atoms, 54 k-points, bands at 2 k-points): 60 s on 16 vCPUs (AMD EPYC).", "Our DFT code, r²SCAN single point with band energies (16 atoms, 108 k-points, bands at 4 k-points): 16 s on 4 vCPUs (AMD EPYC).", "Our DFT code, r²SCAN DFPT Γ-point phonons, permittivity and Born charges with their ground state (16 atoms, 72 k-points, 336-point k-mesh for the density and further k-points of its own for the field's response): 1.8 min on 16 vCPUs (AMD EPYC).", "pydefect, finite-size charge corrections, 23 runs: 2 s each on 4 vCPUs (Intel Xeon), summing to 46 s.", "Its runs, timed or not, include those on the perfect crystal, and any on an element, but not those behind its hull of competing phases."]}}